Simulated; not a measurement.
{"material": "amorphous Ca₂Nb₂O₇ on 4H-SiC", "family": "amorphous insulators on GaN and silicon carbide", "design": {"channel": "4H-SiC", "host": "Nb", "guest": "Ca", "share": 0.5, "nitrogen": 0}, "what": "one periodic stack of amorphous Ca₂Nb₂O₇ and 4H-SiC(0001), with two interfaces", "formula": "Ca18Nb18C120H24O75Si120", "method": "Quenched from the melt with the learned potential PET-MAD, and partly relaxed in r²SCAN with the channel's inner planes held. The barriers use this stack's line-up, HSE06 edges for the channel, and dielectric-dependent PBE0 edges for the vibrating glass. The channel is two mirrored halves, whose backs are capped with hydrogen and face each other across a gap.", "check_against_measurements": {"summary": "Barriers for holes were compared with 18 photoemission values from three groups, mostly of simple oxides on GaN. A change of insulator within one group's values was 0.63 eV off, against 1.03 eV for predicting no change, but among the metal oxides alone it was hardly better than predicting no change. Barriers for electrons failed the same check (1.6 eV off, no better than no change), and oxynitrides, the interface's own dipole and the other properties are unchecked.", "properties": {"barrier for holes": {"bar": "missed, with an error in a change of 0.63 eV, where 0.5 was allowed and predicting no change gives 1.03", "least_change_taken_as_resolved": "0.65 eV"}}, "failed": {"barrier for electrons": "an error in a change of 1.63 eV, against a bar of 0.50 and 1.60 for predicting no change"}}, "known_limit": "Against 12 measured cases on GaN and SiC, ten of this method's conduction edges were within about 0.8 eV, as often high as low. MgO's was about 3 eV too low, and that of an oxide of Al and Ti 1.5 eV too high. So a change in the barrier for electrons between insulators was no better than predicting none.", "caveats": ["By our own rule, a cell is partly crystallised if its cations' strongest Bragg peak is over half a perfect crystal's. Glassy ones have 0.15 to 0.4 of it, and some lie between.", "The hybrid's gaps of these glasses can miss those of real films by about 2 eV either way. Silica's is 9.9 eV against a measured 8.9 (Afanas'ev and Stesmans, 2000), and MgO's barriers on GaN are 2.3 eV for holes and 0.1 for electrons, against a measured 1.2 and 2.8 (Supardan and colleagues, 2019)."], "quench_ps": 13.8, "partly_crystallised": false, "strongest_bragg_peak_of_the_cations": 0.349, "barriers_ev": {"electrons": -0.286, "holes": 3.151}, "r2scan_gap_at_one_k_point_ev": 1.409, "largest_force_left_ev_angstrom": 0.234, "structure_from_learned_potential": {"lattice_angstrom": [[9.228, 5.328, 0.0], [-9.228, 5.328, 0.0], [0.0, 0.0, 48.476]], "sites_fractional": [["Si", 0.0018, 0.501, 0.565], ["Si", 0.1671, 0.8365, 0.5646], ["Si", 0.9969, 0.0009, 0.566], ["Si", 0.168, 0.3307, 0.567], ["Si", 0.3362, 0.6736, 0.5656], ["Si", 0.337, 0.1716, 0.5653], ["Si", 0.5009, 0.5037, 0.5674], ["Si", 0.6695, 0.8365, 0.5671], ["Si", 0.5033, 0.0024, 0.5638], ["Si", 0.6636, 0.3356, 0.565], ["Si", 0.8381, 0.6699, 0.5652], ["Si", 0.8339, 0.1727, 0.5654], ["C", 0.167, 0.6691, 0.5523], ["C", 0.335, 0.0027, 0.5525], ["C", 0.1681, 0.1664, 0.5527], ["C", 0.3334, 0.503, 0.5537], ["C", 0.503, 0.8354, 0.5521], ["C", 0.5003, 0.3374, 0.5522], ["C", 0.6697, 0.6695, 0.5533], ["C", 0.8323, 0.0043, 0.5527], ["C", 0.6671, 0.1709, 0.5519], ["C", 0.8339, 0.5003, 0.5527], ["C", 0.0015, 0.8358, 0.552], ["C", 0.0029, 0.3354, 0.5526], ["Si", 0.1666, 0.6667, 0.5134], ["Si", 0.3332, 0.0005, 0.5134], ["Si", 0.1669, 0.1667, 0.5138], ["Si", 0.3333, 0.5005, 0.5143], ["Si", 0.5009, 0.8333, 0.5135], ["Si", 0.4998, 0.3343, 0.5135], ["Si", 0.667, 0.6672, 0.5141], ["Si", 0.8329, 0.0007, 0.5139], ["Si", 0.6668, 0.1673, 0.5132], ["Si", 0.8331, 0.4999, 0.5135], ["Si", 0.0001, 0.8338, 0.5134], ["Si", 0.0008, 0.3335, 0.5137], ["C", 0.1667, 0.5, 0.5005], ["C", 0.3333, 0.8333, 0.5005], ["C", 0.1667, 1.0, 0.5005], ["C", 0.3333, 0.3333, 0.5005], ["C", 0.5, 0.6667, 0.5005], ["C", 0.5, 0.1667, 0.5005], ["C", 0.6667, 0.5, 0.5005], ["C", 0.8333, 0.8333, 0.5005], ["C", 0.6667, 1.0, 0.5005], ["C", 0.8333, 0.3333, 0.5005], ["C", 0.0, 0.6667, 0.5005], ["C", 0.0, 0.1667, 0.5005], ["Si", 0.1667, 0.5, 0.4614], ["Si", 0.3333, 0.8333, 0.4614], ["Si", 0.1667, 1.0, 0.4614], ["Si", 0.3333, 0.3333, 0.4614], ["Si", 0.5, 0.6667, 0.4614], ["Si", 0.5, 0.1667, 0.4614], ["Si", 0.6667, 0.5, 0.4614], ["Si", 0.8333, 0.8333, 0.4614], ["Si", 0.6667, 1.0, 0.4614], ["Si", 0.8333, 0.3333, 0.4614], ["Si", 0.0, 0.6667, 0.4614], ["Si", 0.0, 0.1667, 0.4614], ["C", 0.1667, 0.6667, 0.4484], ["C", 0.3333, 0.0, 0.4484], ["C", 0.1667, 0.1667, 0.4484], ["C", 0.3333, 0.5, 0.4484], ["C", 0.5, 0.8333, 0.4484], ["C", 0.5, 0.3333, 0.4484], ["C", 0.6667, 0.6667, 0.4484], ["C", 0.8333, 0.0, 0.4484], ["C", 0.6667, 0.1667, 0.4484], ["C", 0.8333, 0.5, 0.4484], ["C", 0.0, 0.8333, 0.4484], ["C", 0.0, 0.3333, 0.4484], ["Si", 0.1667, 0.6667, 0.4095], ["Si", 0.3333, 0.0, 0.4095], ["Si", 0.1667, 0.1667, 0.4095], ["Si", 0.3333, 0.5, 0.4095], ["Si", 0.5, 0.8333, 0.4095], ["Si", 0.5, 0.3333, 0.4095], ["Si", 0.6667, 0.6667, 0.4095], ["Si", 0.8333, 0.0, 0.4095], ["Si", 0.6667, 0.1667, 0.4095], ["Si", 0.8333, 0.5, 0.4095], ["Si", 0.0, 0.8333, 0.4095], ["Si", 0.0, 0.3333, 0.4095], ["C", 1.0, 0.5, 0.3966], ["C", 0.1667, 0.8333, 0.3966], ["C", 0.0, 0.0, 0.3966], ["C", 0.1667, 0.3333, 0.3966], ["C", 0.3333, 0.6667, 0.3966], ["C", 0.3333, 0.1667, 0.3966], ["C", 0.5, 0.5, 0.3966], ["C", 0.6667, 0.8333, 0.3966], ["C", 0.5, 1.0, 0.3966], ["C", 0.6667, 0.3333, 0.3966], ["C", 0.8333, 0.6667, 0.3966], ["C", 0.8333, 0.1667, 0.3966], ["Si", 1.0, 0.5, 0.3576], ["Si", 0.1667, 0.8333, 0.3576], ["Si", 0.0, 0.0, 0.3576], ["Si", 0.1667, 0.3333, 0.3576], ["Si", 0.3333, 0.6667, 0.3576], ["Si", 0.3333, 0.1667, 0.3576], ["Si", 0.5, 0.5, 0.3576], ["Si", 0.6667, 0.8333, 0.3576], ["Si", 0.5, 1.0, 0.3576], ["Si", 0.6667, 0.3333, 0.3576], ["Si", 0.8333, 0.6667, 0.3576], ["Si", 0.8333, 0.1667, 0.3576], ["C", 0.1667, 0.6667, 0.3445], ["C", 0.3333, 0.0, 0.3445], ["C", 0.1667, 0.1667, 0.3445], ["C", 0.3333, 0.5, 0.3445], ["C", 0.5, 0.8333, 0.3445], ["C", 0.5, 0.3333, 0.3445], ["C", 0.6667, 0.6667, 0.3445], ["C", 0.8333, 0.0, 0.3445], ["C", 0.6667, 0.1667, 0.3445], ["C", 0.8333, 0.5, 0.3445], ["C", 0.0, 0.8333, 0.3445], ["C", 0.0, 0.3333, 0.3445], ["H", 0.1667, 0.6667, 0.3225], ["H", 0.3333, 0.0, 0.3225], ["H", 0.1667, 0.1667, 0.3225], ["H", 0.3333, 0.5, 0.3225], ["H", 0.5, 0.8333, 0.3225], ["H", 0.5, 0.3333, 0.3225], ["H", 0.6667, 0.6667, 0.3225], ["H", 0.8333, 0.0, 0.3225], ["H", 0.6667, 0.1667, 0.3225], ["H", 0.8333, 0.5, 0.3225], ["H", 0.0, 0.8333, 0.3225], ["H", 0.0, 0.3333, 0.3225], ["Si", 0.9996, 0.5043, 0.9998], ["Si", 0.1666, 0.8348, 0.0006], ["Si", 0.9976, 0.9981, 0.0029], ["Si", 0.1631, 0.3279, 0.9991], ["Si", 0.3367, 0.6698, 0.9989], ["Si", 0.3278, 0.1657, 0.9982], ["Si", 0.5023, 0.5052, 0.9995], ["Si", 0.6657, 0.836, 0.0002], ["Si", 0.5008, 0.0025, 0.998], ["Si", 0.6654, 0.337, 0.9991], ["Si", 0.8347, 0.6694, 0.0012], ["Si", 0.8326, 0.1766, 0.9988], ["C", 0.1681, 0.668, 0.0126], ["C", 0.3338, 0.0025, 0.0119], ["C", 0.1653, 0.1666, 0.0136], ["C", 0.331, 0.4985, 0.0118], ["C", 0.4998, 0.8359, 0.013], ["C", 0.4972, 0.3342, 0.0116], ["C", 0.6678, 0.6701, 0.0133], ["C", 0.8316, 0.0056, 0.0124], ["C", 0.6653, 0.1701, 0.0124], ["C", 0.8325, 0.501, 0.0133], ["C", 0.0006, 0.8335, 0.0145], ["C", 0.0015, 0.3373, 0.0122], ["Si", 0.1672, 0.6668, 0.0517], ["Si", 0.3338, 0.0007, 0.0513], ["Si", 0.1672, 0.1673, 0.0521], ["Si", 0.3326, 0.4995, 0.0513], ["Si", 0.4997, 0.8339, 0.0516], ["Si", 0.4994, 0.3331, 0.0512], ["Si", 0.6666, 0.6671, 0.052], ["Si", 0.8324, 0.0014, 0.0517], ["Si", 0.6662, 0.1671, 0.0514], ["Si", 0.833, 0.4998, 0.052], ["Si", 0.0004, 0.8331, 0.0527], ["Si", 0.0004, 0.334, 0.0516], ["C", 0.1667, 0.5, 0.0648], ["C", 0.3333, 0.8333, 0.0648], ["C", 0.1667, 1.0, 0.0648], ["C", 0.3333, 0.3333, 0.0648], ["C", 0.5, 0.6667, 0.0648], ["C", 0.5, 0.1667, 0.0648], ["C", 0.6667, 0.5, 0.0648], ["C", 0.8333, 0.8333, 0.0648], ["C", 0.6667, 1.0, 0.0648], ["C", 0.8333, 0.3333, 0.0648], ["C", 0.0, 0.6667, 0.0648], ["C", 0.0, 0.1667, 0.0648], ["Si", 0.1667, 0.5, 0.1039], ["Si", 0.3333, 0.8333, 0.1039], ["Si", 0.1667, 1.0, 0.1039], ["Si", 0.3333, 0.3333, 0.1039], ["Si", 0.5, 0.6667, 0.1039], ["Si", 0.5, 0.1667, 0.1039], ["Si", 0.6667, 0.5, 0.1039], ["Si", 0.8333, 0.8333, 0.1039], ["Si", 0.6667, 1.0, 0.1039], ["Si", 0.8333, 0.3333, 0.1039], ["Si", 0.0, 0.6667, 0.1039], ["Si", 0.0, 0.1667, 0.1039], ["C", 0.1667, 0.6667, 0.1169], ["C", 0.3333, 0.0, 0.1169], ["C", 0.1667, 0.1667, 0.1169], ["C", 0.3333, 0.5, 0.1169], ["C", 0.5, 0.8333, 0.1169], ["C", 0.5, 0.3333, 0.1169], ["C", 0.6667, 0.6667, 0.1169], ["C", 0.8333, 0.0, 0.1169], ["C", 0.6667, 0.1667, 0.1169], ["C", 0.8333, 0.5, 0.1169], ["C", 0.0, 0.8333, 0.1169], ["C", 0.0, 0.3333, 0.1169], ["Si", 0.1667, 0.6667, 0.1558], ["Si", 0.3333, 0.0, 0.1558], ["Si", 0.1667, 0.1667, 0.1558], ["Si", 0.3333, 0.5, 0.1558], ["Si", 0.5, 0.8333, 0.1558], ["Si", 0.5, 0.3333, 0.1558], ["Si", 0.6667, 0.6667, 0.1558], ["Si", 0.8333, 0.0, 0.1558], ["Si", 0.6667, 0.1667, 0.1558], ["Si", 0.8333, 0.5, 0.1558], ["Si", 0.0, 0.8333, 0.1558], ["Si", 0.0, 0.3333, 0.1558], ["C", 1.0, 0.5, 0.1687], ["C", 0.1667, 0.8333, 0.1687], ["C", 0.0, 0.0, 0.1687], ["C", 0.1667, 0.3333, 0.1687], ["C", 0.3333, 0.6667, 0.1687], ["C", 0.3333, 0.1667, 0.1687], ["C", 0.5, 0.5, 0.1687], ["C", 0.6667, 0.8333, 0.1687], ["C", 0.5, 1.0, 0.1687], ["C", 0.6667, 0.3333, 0.1687], ["C", 0.8333, 0.6667, 0.1687], ["C", 0.8333, 0.1667, 0.1687], ["Si", 1.0, 0.5, 0.2078], ["Si", 0.1667, 0.8333, 0.2078], ["Si", 0.0, 0.0, 0.2078], ["Si", 0.1667, 0.3333, 0.2078], ["Si", 0.3333, 0.6667, 0.2078], ["Si", 0.3333, 0.1667, 0.2078], ["Si", 0.5, 0.5, 0.2078], ["Si", 0.6667, 0.8333, 0.2078], ["Si", 0.5, 1.0, 0.2078], ["Si", 0.6667, 0.3333, 0.2078], ["Si", 0.8333, 0.6667, 0.2078], ["Si", 0.8333, 0.1667, 0.2078], ["C", 0.1667, 0.6667, 0.2208], ["C", 0.3333, 0.0, 0.2208], ["C", 0.1667, 0.1667, 0.2208], ["C", 0.3333, 0.5, 0.2208], ["C", 0.5, 0.8333, 0.2208], ["C", 0.5, 0.3333, 0.2208], ["C", 0.6667, 0.6667, 0.2208], ["C", 0.8333, 0.0, 0.2208], ["C", 0.6667, 0.1667, 0.2208], ["C", 0.8333, 0.5, 0.2208], ["C", 0.0, 0.8333, 0.2208], ["C", 0.0, 0.3333, 0.2208], ["H", 0.1667, 0.6667, 0.2428], ["H", 0.3333, 0.0, 0.2428], ["H", 0.1667, 0.1667, 0.2428], ["H", 0.3333, 0.5, 0.2428], ["H", 0.5, 0.8333, 0.2428], ["H", 0.5, 0.3333, 0.2428], ["H", 0.6667, 0.6667, 0.2428], ["H", 0.8333, 0.0, 0.2428], ["H", 0.6667, 0.1667, 0.2428], ["H", 0.8333, 0.5, 0.2428], ["H", 0.0, 0.8333, 0.2428], ["H", 0.0, 0.3333, 0.2428], ["O", 0.8377, 0.1254, 0.8257], ["Ca", 0.1787, 0.5049, 0.9378], ["O", 0.2406, 0.6797, 0.7791], ["O", 0.6596, 0.2144, 0.6434], ["Nb", 0.7499, 0.6375, 0.8315], ["Nb", 0.1409, 0.5373, 0.754], ["O", 0.1909, 0.7181, 0.645], ["O", 0.1585, 0.8258, 0.9667], ["Nb", 0.3643, 0.8685, 0.625], ["O", 0.8604, 0.3664, 0.8553], ["O", 0.8475, 0.5353, 0.9209], ["O", 0.0208, 0.9939, 0.7784], ["Nb", 0.4431, 0.436, 0.6736], ["O", 0.3347, 0.6971, 0.5993], ["Ca", 0.0183, 0.5767, 0.8797], ["O", 0.9721, 0.3753, 0.9132], ["O", 0.0732, 0.0928, 0.8676], ["Ca", 0.9481, 0.2176, 0.8786], ["Ca", 0.6938, 0.016, 0.9366], ["O", 0.5115, 0.628, 0.7572], ["O", 0.9937, 0.8392, 0.6469], ["O", 0.4063, 0.0136, 0.8814], ["O", 0.4634, 0.3529, 0.8837], ["Ca", 0.1957, 0.4948, 0.6262], ["O", 0.5109, 0.8713, 0.826], ["O", 0.4888, 0.8526, 0.6482], ["Nb", 0.7073, 0.9138, 0.834], ["O", 0.3836, 0.5193, 0.9193], ["O", 0.9526, 0.4928, 0.7526], ["O", 0.3386, 0.2532, 0.6558], ["O", 0.2378, 0.1938, 0.9134], ["Nb", 0.8449, 0.3479, 0.6269], ["O", 0.5748, 0.1432, 0.8374], ["Ca", 0.3457, 0.9005, 0.9302], ["O", 0.6732, 0.3498, 0.9652], ["O", 0.5149, 0.5237, 0.966], ["Nb", 0.3736, 0.9148, 0.8485], ["O", 0.618, 0.6415, 0.6804], ["O", 0.3007, 0.2507, 0.8342], ["O", 0.6787, 0.2103, 0.9171], ["Nb", 0.0955, 0.1227, 0.9408], ["O", 0.1706, 0.8358, 0.5991], ["Ca", 0.5977, 0.2547, 0.8787], ["O", 0.8548, 0.6804, 0.9679], ["Nb", 0.3977, 0.4386, 0.7501], ["O", 0.2087, 0.3917, 0.7604], ["Nb", 0.5344, 0.6825, 0.9375], ["O", 0.5502, 0.8394, 0.7115], ["Ca", 0.4758, 0.8067, 0.775], ["O", 0.5065, 0.0039, 0.9648], ["O", 0.8332, 0.2049, 0.9651], ["O", 0.3547, 0.1822, 0.5995], ["Nb", 0.8389, 0.8558, 0.7731], ["O", 0.7091, 0.9092, 0.787], ["O", 0.993, 0.5075, 0.9656], ["Ca", 0.6786, 0.6637, 0.6269], ["O", 0.8129, 0.8326, 0.734], ["O", 0.503, 0.9991, 0.5977], ["Nb", 0.0118, 0.7101, 0.6276], ["O", 0.6821, 0.714, 0.9144], ["O", 0.8832, 0.5284, 0.6442], ["O", 0.7294, 0.2782, 0.7888], ["O", 0.4852, 0.3518, 0.7688], ["O", 0.1653, 0.3164, 0.6001], ["Ca", 0.4619, 0.3468, 0.9348], ["Ca", 0.4166, 0.6333, 0.8773], ["O", 0.3375, 0.5193, 0.6634], ["O", 0.6699, 0.8369, 0.6005], ["O", 0.6555, 0.3314, 0.5993], ["O", 0.9383, 0.0897, 0.9197], ["O", 0.9962, 0.9903, 0.9695], ["O", 0.5883, 0.4301, 0.6493], ["O", 0.9686, 0.3164, 0.6459], ["Ca", 0.7476, 0.4664, 0.7677], ["O", 0.3067, 0.1631, 0.9646], ["Ca", 0.3452, 0.7212, 0.6845], ["O", 0.6703, 0.441, 0.8245], ["Ca", 0.458, 0.2294, 0.8091], ["O", 0.5053, 0.5037, 0.6005], ["O", 0.3477, 0.6707, 0.9655], ["Ca", 0.7215, 0.0105, 0.6319], ["O", 0.8768, 0.6742, 0.8597], ["Nb", 0.7007, 0.8193, 0.7001], ["O", 0.2594, 0.7262, 0.8604], ["O", 0.4141, 0.3966, 0.7123], ["Ca", 0.1406, 0.1142, 0.6282], ["Ca", 0.1003, 0.0355, 0.8236], ["O", 0.3757, 0.0398, 0.6412], ["O", 0.2045, 0.4004, 0.8726], ["Nb", 0.8246, 0.3585, 0.9379], ["Nb", 0.9994, 0.718, 0.9401], ["O", 0.6071, 0.6833, 0.8429], ["O", 0.8591, 0.6734, 0.5991], ["O", 0.8583, 0.8693, 0.8261], ["O", 0.1446, 0.2989, 0.9642], ["O", 0.1374, 0.6897, 0.9191], ["O", 0.2812, 0.9751, 0.8244], ["O", 0.2248, 0.6117, 0.7212], ["O", 0.4921, 0.8108, 0.9169], ["O", 0.8259, 0.193, 0.599], ["Nb", 0.7623, 0.2511, 0.8245], ["Nb", 0.4989, 0.2422, 0.6298], ["O", 0.6615, 0.8331, 0.9664], ["O", 0.7923, 0.9477, 0.673], ["O", 0.0005, 0.5007, 0.5994], ["O", 0.9848, 0.9921, 0.5986], ["Nb", 0.2657, 0.2662, 0.8719], ["Ca", 0.8822, 0.8729, 0.8892], ["O", 0.8022, 0.6742, 0.7898], ["O", 0.7331, 0.9613, 0.8703], ["O", 0.0339, 0.8867, 0.9227]]}, "structure_after_r2scan": {"lattice_angstrom": [[9.228, 5.328, 0.0], [-9.228, 5.328, 0.0], [0.0, 0.0, 48.476]], "sites_fractional": [["Si", 0.0006, 0.4976, 0.5649], ["Si", 0.1663, 0.8347, 0.5648], ["Si", 0.9946, 0.0009, 0.567], ["Si", 0.1668, 0.3288, 0.5664], ["Si", 0.3347, 0.6696, 0.565], ["Si", 0.3361, 0.1685, 0.5643], ["Si", 0.4987, 0.5004, 0.567], ["Si", 0.6678, 0.8326, 0.5669], ["Si", 0.5013, 0.9999, 0.5633], ["Si", 0.663, 0.3326, 0.5646], ["Si", 0.8376, 0.667, 0.5654], ["Si", 0.8323, 0.1696, 0.5644], ["C", 0.1657, 0.6669, 0.5527], ["C", 0.3333, 0.9997, 0.5522], ["C", 0.1663, 0.1633, 0.5528], ["C", 0.3327, 0.5009, 0.5533], ["C", 0.5019, 0.8331, 0.5522], ["C", 0.4998, 0.3353, 0.5521], ["C", 0.6691, 0.6665, 0.5535], ["C", 0.8308, 0.0014, 0.5528], ["C", 0.6654, 0.168, 0.5517], ["C", 0.8334, 0.4982, 0.5528], ["C", 0.0004, 0.8355, 0.5529], ["C", 0.0014, 0.3332, 0.5523], ["Si", 0.1662, 0.6663, 0.5134], ["Si", 0.3328, 0.9998, 0.5131], ["Si", 0.1663, 0.1657, 0.5138], ["Si", 0.3333, 0.5002, 0.514], ["Si", 0.5008, 0.833, 0.5134], ["Si", 0.4999, 0.3341, 0.5133], ["Si", 0.6671, 0.6667, 0.5141], ["Si", 0.8328, 0.0, 0.5138], ["Si", 0.6664, 0.1669, 0.513], ["Si", 0.833, 0.4995, 0.5135], ["Si", 0.0, 0.8341, 0.5137], ["Si", 0.0005, 0.3334, 0.5135], ["C", 0.1667, 0.5, 0.5005], ["C", 0.3333, 0.8333, 0.5005], ["C", 0.1667, 1.0, 0.5005], ["C", 0.3333, 0.3333, 0.5005], ["C", 0.5, 0.6667, 0.5005], ["C", 0.5, 0.1667, 0.5005], ["C", 0.6667, 0.5, 0.5005], ["C", 0.8333, 0.8333, 0.5005], ["C", 0.6667, 1.0, 0.5005], ["C", 0.8333, 0.3333, 0.5005], ["C", 0.0, 0.6667, 0.5005], ["C", 0.0, 0.1667, 0.5005], ["Si", 0.1667, 0.5, 0.4614], ["Si", 0.3333, 0.8333, 0.4614], ["Si", 0.1667, 1.0, 0.4614], ["Si", 0.3333, 0.3333, 0.4614], ["Si", 0.5, 0.6667, 0.4614], ["Si", 0.5, 0.1667, 0.4614], ["Si", 0.6667, 0.5, 0.4614], ["Si", 0.8333, 0.8333, 0.4614], ["Si", 0.6667, 1.0, 0.4614], ["Si", 0.8333, 0.3333, 0.4614], ["Si", 0.0, 0.6667, 0.4614], ["Si", 0.0, 0.1667, 0.4614], ["C", 0.1667, 0.6667, 0.4484], ["C", 0.3333, 0.0, 0.4484], ["C", 0.1667, 0.1667, 0.4484], ["C", 0.3333, 0.5, 0.4484], ["C", 0.5, 0.8333, 0.4484], ["C", 0.5, 0.3333, 0.4484], ["C", 0.6667, 0.6667, 0.4484], ["C", 0.8333, 0.0, 0.4484], ["C", 0.6667, 0.1667, 0.4484], ["C", 0.8333, 0.5, 0.4484], ["C", 0.0, 0.8333, 0.4484], ["C", 0.0, 0.3333, 0.4484], ["Si", 0.1667, 0.6667, 0.4095], ["Si", 0.3333, 0.0, 0.4095], ["Si", 0.1667, 0.1667, 0.4095], ["Si", 0.3333, 0.5, 0.4095], ["Si", 0.5, 0.8333, 0.4095], ["Si", 0.5, 0.3333, 0.4095], ["Si", 0.6667, 0.6667, 0.4095], ["Si", 0.8333, 0.0, 0.4095], ["Si", 0.6667, 0.1667, 0.4095], ["Si", 0.8333, 0.5, 0.4095], ["Si", 0.0, 0.8333, 0.4095], ["Si", 0.0, 0.3333, 0.4095], ["C", 1.0, 0.5, 0.3966], ["C", 0.1667, 0.8333, 0.3966], ["C", 0.0, 0.0, 0.3966], ["C", 0.1667, 0.3333, 0.3966], ["C", 0.3333, 0.6667, 0.3966], ["C", 0.3333, 0.1667, 0.3966], ["C", 0.5, 0.5, 0.3966], ["C", 0.6667, 0.8333, 0.3966], ["C", 0.5, 1.0, 0.3966], ["C", 0.6667, 0.3333, 0.3966], ["C", 0.8333, 0.6667, 0.3966], ["C", 0.8333, 0.1667, 0.3966], ["Si", 1.0, 0.5, 0.3576], ["Si", 0.1667, 0.8333, 0.3576], ["Si", 0.0, 0.0, 0.3576], ["Si", 0.1667, 0.3333, 0.3576], ["Si", 0.3333, 0.6667, 0.3576], ["Si", 0.3333, 0.1667, 0.3576], ["Si", 0.5, 0.5, 0.3576], ["Si", 0.6667, 0.8333, 0.3576], ["Si", 0.5, 1.0, 0.3576], ["Si", 0.6667, 0.3333, 0.3576], ["Si", 0.8333, 0.6667, 0.3576], ["Si", 0.8333, 0.1667, 0.3576], ["C", 0.1667, 0.6667, 0.3445], ["C", 0.3333, 0.0, 0.3445], ["C", 0.1667, 0.1667, 0.3445], ["C", 0.3333, 0.5, 0.3445], ["C", 0.5, 0.8333, 0.3445], ["C", 0.5, 0.3333, 0.3445], ["C", 0.6667, 0.6667, 0.3445], ["C", 0.8333, 0.0, 0.3445], ["C", 0.6667, 0.1667, 0.3445], ["C", 0.8333, 0.5, 0.3445], ["C", 0.0, 0.8333, 0.3445], ["C", 0.0, 0.3333, 0.3445], ["H", 0.1667, 0.6667, 0.3225], ["H", 0.3333, 0.0, 0.3225], ["H", 0.1667, 0.1667, 0.3225], ["H", 0.3333, 0.5, 0.3225], ["H", 0.5, 0.8333, 0.3225], ["H", 0.5, 0.3333, 0.3225], ["H", 0.6667, 0.6667, 0.3225], ["H", 0.8333, 0.0, 0.3225], ["H", 0.6667, 0.1667, 0.3225], ["H", 0.8333, 0.5, 0.3225], ["H", 0.0, 0.8333, 0.3225], ["H", 0.0, 0.3333, 0.3225], ["Si", 0.9989, 0.5017, 0.0003], ["Si", 0.1665, 0.8323, 0.0009], ["Si", 0.9974, 0.9954, 0.0028], ["Si", 0.1627, 0.3263, 0.9999], ["Si", 0.3364, 0.6681, 0.999], ["Si", 0.3274, 0.1634, 0.9985], ["Si", 0.5016, 0.5023, 0.9995], ["Si", 0.6649, 0.8327, 0.0002], ["Si", 0.5008, 0.0001, 0.9983], ["Si", 0.6653, 0.3345, 0.9993], ["Si", 0.8345, 0.6669, 0.0013], ["Si", 0.8321, 0.1735, 0.9994], ["C", 0.1677, 0.6658, 0.0126], ["C", 0.3336, 0.0004, 0.012], ["C", 0.1645, 0.1644, 0.0137], ["C", 0.331, 0.497, 0.0117], ["C", 0.4998, 0.8338, 0.0129], ["C", 0.4972, 0.3322, 0.0115], ["C", 0.6674, 0.6675, 0.0131], ["C", 0.8314, 0.0028, 0.0122], ["C", 0.665, 0.168, 0.0125], ["C", 0.832, 0.4989, 0.0133], ["C", 0.0004, 0.8315, 0.0145], ["C", 0.0009, 0.3351, 0.0124], ["Si", 0.1671, 0.6663, 0.0517], ["Si", 0.3337, 0.0003, 0.0514], ["Si", 0.1669, 0.1667, 0.0522], ["Si", 0.3326, 0.4992, 0.0514], ["Si", 0.4997, 0.8334, 0.0516], ["Si", 0.4993, 0.3327, 0.0512], ["Si", 0.6666, 0.6667, 0.0519], ["Si", 0.8322, 0.0008, 0.0517], ["Si", 0.6661, 0.1667, 0.0515], ["Si", 0.8329, 0.4994, 0.052], ["Si", 0.0003, 0.8327, 0.0527], ["Si", 0.0002, 0.3337, 0.0518], ["C", 0.1667, 0.5, 0.0648], ["C", 0.3333, 0.8333, 0.0648], ["C", 0.1667, 1.0, 0.0648], ["C", 0.3333, 0.3333, 0.0648], ["C", 0.5, 0.6667, 0.0648], ["C", 0.5, 0.1667, 0.0648], ["C", 0.6667, 0.5, 0.0648], ["C", 0.8333, 0.8333, 0.0648], ["C", 0.6667, 1.0, 0.0648], ["C", 0.8333, 0.3333, 0.0648], ["C", 0.0, 0.6667, 0.0648], ["C", 0.0, 0.1667, 0.0648], ["Si", 0.1667, 0.5, 0.1039], ["Si", 0.3333, 0.8333, 0.1039], ["Si", 0.1667, 1.0, 0.1039], ["Si", 0.3333, 0.3333, 0.1039], ["Si", 0.5, 0.6667, 0.1039], ["Si", 0.5, 0.1667, 0.1039], ["Si", 0.6667, 0.5, 0.1039], ["Si", 0.8333, 0.8333, 0.1039], ["Si", 0.6667, 1.0, 0.1039], ["Si", 0.8333, 0.3333, 0.1039], ["Si", 0.0, 0.6667, 0.1039], ["Si", 0.0, 0.1667, 0.1039], ["C", 0.1667, 0.6667, 0.1169], ["C", 0.3333, 0.0, 0.1169], ["C", 0.1667, 0.1667, 0.1169], ["C", 0.3333, 0.5, 0.1169], ["C", 0.5, 0.8333, 0.1169], ["C", 0.5, 0.3333, 0.1169], ["C", 0.6667, 0.6667, 0.1169], ["C", 0.8333, 0.0, 0.1169], ["C", 0.6667, 0.1667, 0.1169], ["C", 0.8333, 0.5, 0.1169], ["C", 0.0, 0.8333, 0.1169], ["C", 0.0, 0.3333, 0.1169], ["Si", 0.1667, 0.6667, 0.1558], ["Si", 0.3333, 0.0, 0.1558], ["Si", 0.1667, 0.1667, 0.1558], ["Si", 0.3333, 0.5, 0.1558], ["Si", 0.5, 0.8333, 0.1558], ["Si", 0.5, 0.3333, 0.1558], ["Si", 0.6667, 0.6667, 0.1558], ["Si", 0.8333, 0.0, 0.1558], ["Si", 0.6667, 0.1667, 0.1558], ["Si", 0.8333, 0.5, 0.1558], ["Si", 0.0, 0.8333, 0.1558], ["Si", 0.0, 0.3333, 0.1558], ["C", 1.0, 0.5, 0.1687], ["C", 0.1667, 0.8333, 0.1687], ["C", 0.0, 0.0, 0.1687], ["C", 0.1667, 0.3333, 0.1687], ["C", 0.3333, 0.6667, 0.1687], ["C", 0.3333, 0.1667, 0.1687], ["C", 0.5, 0.5, 0.1687], ["C", 0.6667, 0.8333, 0.1687], ["C", 0.5, 1.0, 0.1687], ["C", 0.6667, 0.3333, 0.1687], ["C", 0.8333, 0.6667, 0.1687], ["C", 0.8333, 0.1667, 0.1687], ["Si", 1.0, 0.5, 0.2078], ["Si", 0.1667, 0.8333, 0.2078], ["Si", 0.0, 0.0, 0.2078], ["Si", 0.1667, 0.3333, 0.2078], ["Si", 0.3333, 0.6667, 0.2078], ["Si", 0.3333, 0.1667, 0.2078], ["Si", 0.5, 0.5, 0.2078], ["Si", 0.6667, 0.8333, 0.2078], ["Si", 0.5, 1.0, 0.2078], ["Si", 0.6667, 0.3333, 0.2078], ["Si", 0.8333, 0.6667, 0.2078], ["Si", 0.8333, 0.1667, 0.2078], ["C", 0.1667, 0.6667, 0.2208], ["C", 0.3333, 0.0, 0.2208], ["C", 0.1667, 0.1667, 0.2208], ["C", 0.3333, 0.5, 0.2208], ["C", 0.5, 0.8333, 0.2208], ["C", 0.5, 0.3333, 0.2208], ["C", 0.6667, 0.6667, 0.2208], ["C", 0.8333, 0.0, 0.2208], ["C", 0.6667, 0.1667, 0.2208], ["C", 0.8333, 0.5, 0.2208], ["C", 0.0, 0.8333, 0.2208], ["C", 0.0, 0.3333, 0.2208], ["H", 0.1667, 0.6667, 0.2428], ["H", 0.3333, 0.0, 0.2428], ["H", 0.1667, 0.1667, 0.2428], ["H", 0.3333, 0.5, 0.2428], ["H", 0.5, 0.8333, 0.2428], ["H", 0.5, 0.3333, 0.2428], ["H", 0.6667, 0.6667, 0.2428], ["H", 0.8333, 0.0, 0.2428], ["H", 0.6667, 0.1667, 0.2428], ["H", 0.8333, 0.5, 0.2428], ["H", 0.0, 0.8333, 0.2428], ["H", 0.0, 0.3333, 0.2428], ["O", 0.8194, 0.0906, 0.8197], ["Ca", 0.1795, 0.4998, 0.9386], ["O", 0.2607, 0.6362, 0.7812], ["O", 0.6546, 0.2003, 0.6433], ["Nb", 0.7462, 0.609, 0.833], ["Nb", 0.1533, 0.5137, 0.7544], ["O", 0.1969, 0.7047, 0.6446], ["O", 0.1593, 0.8216, 0.967], ["Nb", 0.3753, 0.856, 0.6245], ["O", 0.8634, 0.3374, 0.8547], ["O", 0.8478, 0.5253, 0.9207], ["O", 0.004, 0.9631, 0.7787], ["Nb", 0.4317, 0.4083, 0.6721], ["O", 0.3351, 0.6898, 0.5992], ["Ca", 0.0117, 0.5572, 0.8814], ["O", 0.9734, 0.3651, 0.914], ["O", 0.074, 0.0732, 0.8674], ["Ca", 0.9551, 0.205, 0.8805], ["Ca", 0.6936, 0.0105, 0.9373], ["O", 0.5126, 0.5779, 0.7505], ["O", 0.9989, 0.8186, 0.6475], ["O", 0.4013, 0.005, 0.8821], ["O", 0.4603, 0.3342, 0.8846], ["Ca", 0.1944, 0.4791, 0.6264], ["O", 0.5023, 0.8352, 0.8362], ["O", 0.5008, 0.8462, 0.6482], ["Nb", 0.7006, 0.8873, 0.8341], ["O", 0.3819, 0.5136, 0.9191], ["O", 0.9682, 0.4801, 0.753], ["O", 0.3272, 0.2344, 0.6531], ["O", 0.2332, 0.183, 0.9134], ["Nb", 0.8389, 0.3314, 0.6264], ["O", 0.5756, 0.1154, 0.8372], ["Ca", 0.3449, 0.8891, 0.9318], ["O", 0.6733, 0.3444, 0.9652], ["O", 0.5119, 0.5169, 0.9658], ["Nb", 0.3652, 0.8952, 0.8508], ["O", 0.6106, 0.6124, 0.6822], ["O", 0.2997, 0.2271, 0.8338], ["O", 0.6795, 0.2042, 0.9169], ["Nb", 0.0994, 0.1236, 0.9423], ["O", 0.1688, 0.8344, 0.5997], ["Ca", 0.6011, 0.2452, 0.8774], ["O", 0.854, 0.6749, 0.9678], ["Nb", 0.3887, 0.3881, 0.7469], ["O", 0.2015, 0.3547, 0.7558], ["Nb", 0.5354, 0.6758, 0.9374], ["O", 0.5595, 0.8237, 0.7122], ["Ca", 0.4752, 0.7666, 0.7577], ["O", 0.508, 0.0007, 0.9651], ["O", 0.833, 0.2002, 0.9654], ["O", 0.3557, 0.1731, 0.5986], ["Nb", 0.824, 0.8172, 0.7757], ["O", 0.6754, 0.8536, 0.7861], ["O", 0.9918, 0.5027, 0.9658], ["Ca", 0.6708, 0.648, 0.626], ["O", 0.8024, 0.7922, 0.7357], ["O", 0.4984, 0.9964, 0.5975], ["Nb", 0.0122, 0.6883, 0.6272], ["O", 0.6825, 0.7011, 0.9149], ["O", 0.8822, 0.5123, 0.645], ["O", 0.7232, 0.2779, 0.79], ["O", 0.4751, 0.307, 0.7671], ["O", 0.1633, 0.3153, 0.5991], ["Ca", 0.4623, 0.3387, 0.9347], ["Ca", 0.4099, 0.6208, 0.8763], ["O", 0.3311, 0.5018, 0.6649], ["O", 0.6691, 0.8291, 0.6005], ["O", 0.6565, 0.3255, 0.5992], ["O", 0.9387, 0.0791, 0.9206], ["O", 0.9969, 0.9839, 0.9692], ["O", 0.5809, 0.4114, 0.6482], ["O", 0.9559, 0.2915, 0.6459], ["Ca", 0.7511, 0.4459, 0.762], ["O", 0.3051, 0.1608, 0.9648], ["Ca", 0.352, 0.7096, 0.6839], ["O", 0.6554, 0.4096, 0.8323], ["Ca", 0.4611, 0.2076, 0.8095], ["O", 0.4991, 0.4981, 0.6001], ["O", 0.3474, 0.6694, 0.9654], ["Ca", 0.7813, 0.009, 0.6303], ["O", 0.8857, 0.662, 0.8591], ["Nb", 0.7042, 0.7898, 0.7011], ["O", 0.2428, 0.71, 0.8631], ["O", 0.4024, 0.3425, 0.7095], ["Ca", 0.1532, 0.046, 0.6279], ["Ca", 0.0969, 0.0089, 0.8237], ["O", 0.3678, 0.0234, 0.6411], ["O", 0.2074, 0.3829, 0.8712], ["Nb", 0.8234, 0.35, 0.9386], ["Nb", 0.9999, 0.7072, 0.9408], ["O", 0.6117, 0.663, 0.8457], ["O", 0.8592, 0.6664, 0.5996], ["O", 0.8485, 0.8392, 0.8228], ["O", 0.1439, 0.297, 0.9648], ["O", 0.1385, 0.6775, 0.9201], ["O", 0.2801, 0.9539, 0.8243], ["O", 0.261, 0.6258, 0.7253], ["O", 0.4977, 0.8079, 0.9167], ["O", 0.8233, 0.186, 0.5982], ["Nb", 0.761, 0.2277, 0.8238], ["Nb", 0.4965, 0.2241, 0.6285], ["O", 0.6607, 0.827, 0.9663], ["O", 0.8033, 0.9168, 0.6744], ["O", 0.9989, 0.4952, 0.5999], ["O", 0.9775, 0.9975, 0.6002], ["Nb", 0.2663, 0.2473, 0.8714], ["Ca", 0.8843, 0.8597, 0.8905], ["O", 0.7889, 0.6301, 0.7908], ["O", 0.7573, 0.9578, 0.8684], ["O", 0.0358, 0.8715, 0.9223]]}, "definitions": "The barrier for holes is the channel's valence edge less the insulator's, and that for electrons is the insulator's conduction edge less the channel's. By our own rule, the glass's valence edge passes over one filled level for every 20 anions, which in oxides usually puts it 0.2 to 0.7 eV under the highest, and with nitrogen can put it further. Its conduction edge passes over up to as many empty levels that are spread over fewer than ten atoms.", "run_times": ["r²SCAN and HSE06 on the channel's crystal (8 atoms): 8 s on 16 vCPUs (Intel Xeon).", "melt, quench and vibrations of the glass with PET-MAD, 6 runs (99 atoms): 1,328 to 2,521 s each on 4 vCPUs (AMD EPYC, Intel Xeon).", "r²SCAN relaxation of the glass in the DFT code, 6 runs (99 atoms): 115 to 807 s each on 16 vCPUs (AMD EPYC, Intel Xeon).", "levels of the glass in the DFT code, once with HSE06 and twice with dielectric-dependent PBE0, 6 runs (99 atoms): 326 to 483 s each on 16 vCPUs (AMD EPYC, Intel Xeon).", "melt and quench of the insulator on the channel with PET-MAD, 10 runs (279 atoms): 787 to 3,043 s each on 16 vCPUs (AMD EPYC, Intel Xeon).", "r²SCAN relaxation of the stack in the DFT code, 10 runs (375 atoms): 302 to 831 s each on 16 vCPUs (Intel Xeon)."]}